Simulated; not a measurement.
{"reaction": "Ti(SiCl3)(NMe2)3 → Ti(NMe2)3 + SiCl3", "what": "Loss of SiCl3 from tris(dimethylamido)(trichlorosilyl)titanium as a radical, in the gas", "ligands": {"SiCl3": "trichlorosilyl", "NMe2": "dimethylamido"}, "about": "Each species is calculated as one uncharged molecule in vacuum, in its lowest form found, whatever its form in a real solid, liquid or vapour. Molecules are chosen to fill series, and some have never been made.", "series": ["Loss of SiCl3 from M(SiCl3)(NMe2)3 as a radical, in the gas", "Loss of X from Ti(NMe2)3X as a radical, in the gas"], "method": {"program": "The DFT code, in Gaussian basis sets, with all electrons and scalar relativity (X2C).", "structures": "Shapes, conformers and spins were searched with the learned potential OrbMol-v2. The lowest few of each spin were then relaxed in PBE0-D3(BJ), which also gave the harmonic vibrations. That used x2c-TZVPPall on C and H, and the energies' basis on other atoms.", "energies": "Single points on those structures, each with a search for lower electronic states, in x2c-TZVPPall (quadruple zeta from K on) with added diffuse functions, and with no counterpoise correction. Open shells are unrestricted, and so is a singlet where that lowers it. Each species has the spin that is lowest in ωB97M-V, which is the main method. ωB97M(2) is a double hybrid. Its second-order term can fail badly for a partly filled d shell, above all in the first row.", "CCSD(T)": "On restricted Hartree–Fock orbitals, in x2c-TZVPPall, plus MP2's change on going to x2c-QZVPPall with added diffuse functions. Hf to Hg instead have cc-pwCVTZ-PP and cc-pwCVQZ-PP, with core potentials. The valence is correlated, with any shells just under it, and the rest is frozen. It isn't extrapolated to a complete basis.", "thermal_terms": "An ideal gas at 1 bar, of rigid rotors with PBE0-D3(BJ)'s unscaled harmonic vibrations. The entropy of modes under about 100 cm⁻¹ is damped by Grimme's formula. Only one conformer counts, so entropies and free energies of floppy molecules are rough. All the methods share these terms, and the spin–orbit shift.", "charges_and_bond_orders": "Intrinsic charges and spin populations come from the DFT code's own form of intrinsic atomic orbitals, and bond orders are Wiberg–Mayer indices in similar orbitals.", "spin_orbit_coupling": "Only degenerate radicals' first-order lowering is counted, from their PBE0 orbitals, or for a free atom from the DFT code's built-in PBE atom."}, "check_against_measurements": "This reaction counts as unchecked, as the check had too few cases like it. On 30 measured transition metals' bond enthalpies (nearly all to F, Cl or methyl, and none of them to Zr or Hf), ωB97M-V is off by a mean of 18 kJ/mol (4.8%), and passes the marks that were set beforehand.", "check_of_the_search": "Of 139 random reactions that were searched again, with 2.5 times the effort and other random starts, 0 of 263 species and 2 of 32 saddles came out over 4 kJ/mol lower. The largest fall in a barrier was 41 kJ/mol (13%). The reaction enthalpies moved by a mean of 0.1 kJ/mol (0.04%). That leaves out 1 whose repeat hadn't ended.", "doubts": ["Some of these results are doubtful; see the notes after them."], "products_less_reactants": {"enthalpy_at_298_K_kJ_per_mol": {"ωB97M-V": 280.6, "PBE0-D3(BJ)": 280.4, "r²SCAN-D4": 281.6, "ωB97M(2)": 305.5, "CCSD(T)": 306.4}, "agreement": "The 5 values agree on its sign. They span 26 kJ/mol, or 9% of ωB97M-V's.", "its_parts_kJ_per_mol": {"ωB97M-V electronic energy": 289.3, "spin–orbit shift": 0.0, "PBE0-D3(BJ) zero-point energy": -8.1, "heating to 298 K": -0.6}, "PBE0-D3(BJ)_entropy_at_298_K_J_per_mol_K": 193, "ωB97M-V_Gibbs_energy_at_1_bar_kJ_per_mol": {"298 K": 223, "500 K": 182, "700 K": 142}, "D3(BJ)_dispersion's_part_of_PBE0's_value_kJ_per_mol": 31.6}, "the_broken_bond_in_PBE0-D3(BJ)": {"ligand": "SiCl3", "distances_Å": {"Ti–Si": 2.587}, "bond_order": 0.65, "relaxed_force_constant_N_per_m": 102, "ligand's_intrinsic_charge_e": -0.47, "ligand's_Bader_charge_e": -0.59, "electronic_energy_to_part_the_unrelaxed_fragments_kJ_per_mol": 317, "their_relaxation_afterwards_kJ_per_mol": {"the rest": -15, "the ligand": -12}}, "ceilings_on_the_rate": {"method": "A rough ceiling, as no path was searched: the equilibrium constant, times the rate at which the two products would rejoin if every collision of hard spheres 5 Å across did so, and at most kT/h. A barrier to rejoining, a change of spin or the need to line up makes the real rate lower, perhaps by powers of ten. It's the forward rate alone, in the high-pressure limit, so a small molecule at a reactor's pressure can be far slower, and a surface far faster. The rates aren't checked against measurements, and an error of 10 kJ/mol changes one 8-fold at 300 °C. The methods share their entropies, whose error can be tenfold too, and isn't in the spread.", "200 °C": {"log10_of_the_rate_per_s": {"ωB97M-V": -11.1, "PBE0-D3(BJ)": -11.0, "r²SCAN-D4": -11.2, "ωB97M(2)": -13.8, "CCSD(T)": -13.9}, "spread_across_methods_in_powers_of_ten": 2.9, "in_ωB97M-V": {"set_by": "the products' parting", "ΔH_kJ_per_mol": 278, "log10_of_the_prefactor_of_exp(−ΔH/RT)_per_s": 19.6}}, "300 °C": {"log10_of_the_rate_per_s": {"ωB97M-V": -5.6, "PBE0-D3(BJ)": -5.6, "r²SCAN-D4": -5.7, "ωB97M(2)": -7.9, "CCSD(T)": -8.0}, "spread_across_methods_in_powers_of_ten": 2.4, "in_ωB97M-V": {"set_by": "the products' parting", "ΔH_kJ_per_mol": 277, "log10_of_the_prefactor_of_exp(−ΔH/RT)_per_s": 19.6}}, "400 °C": {"log10_of_the_rate_per_s": {"ωB97M-V": -1.8, "PBE0-D3(BJ)": -1.8, "r²SCAN-D4": -1.9, "ωB97M(2)": -3.8, "CCSD(T)": -3.8}, "spread_across_methods_in_powers_of_ten": 2.0, "in_ωB97M-V": {"set_by": "the products' parting", "ΔH_kJ_per_mol": 275, "log10_of_the_prefactor_of_exp(−ΔH/RT)_per_s": 19.5}}}, "species": [{"species": "Ti(SiCl3)(NMe2)3", "name": "tris(dimethylamido)(trichlorosilyl)titanium", "formula": "C6H18Cl3N3SiTi", "spin": "singlet", "starts_relaxed": {"by the learned potential": 32, "by DFT, until clearly higher": 1}, "in_PBE0-D3(BJ)": {"bonds_to_the_centre": [{"ligand": "SiCl3", "count": 1, "distances_Å": {"Ti–Si": 2.587}, "bond_order": 0.65, "relaxed_force_constant_N_per_m": 102, "ligand's_intrinsic_charge_e": -0.47}, {"ligand": "NMe2", "count": 3, "distances_Å": {"Ti–N": 1.871}, "bond_order": 1.07, "relaxed_force_constant_N_per_m": 333, "ligand's_intrinsic_charge_e": -0.23}], "angles_degrees": {"N–Ti–N": [116], "N–Ti–Si": [102]}, "centre's_charge_e": {"intrinsic": 1.15, "Bader": 1.95}, "dipole_moment_D": 6.09, "highest_filled_level_eV": -6.79, "orbital_gap_eV": 5.5, "zero_point_energy_kJ_per_mol": 662.1, "entropy_at_298_K_J_per_mol_K": 645, "strongest_harmonic_infrared_bands_[cm⁻¹,km/mol]": [[519, 328], [624, 130], [983, 341], [2993, 465], [3040, 123]], "atoms_Å": "Ti 0.000 0.000 0.000; Cl -3.412 -1.800 0.753; Si -1.474 -1.532 1.474; Cl -1.735 -0.843 3.426; Cl -0.728 -3.467 1.698; C -1.150 -1.115 -2.294; N 0.110 -0.970 -1.597; C 1.186 -1.689 -2.224; H -1.105 -0.681 -3.301; H -1.961 -0.625 -1.748; H -1.428 -2.171 -2.388; H 2.123 -1.529 -1.690; H 1.330 -1.353 -3.259; H 0.984 -2.768 -2.251; C 2.297 -1.150 1.114; N 1.583 0.103 0.993; C 2.187 1.169 1.747; H 1.768 -1.956 0.596; H 2.382 -1.454 2.164; H 3.308 -1.079 0.694; H 2.205 0.939 2.820; H 1.643 2.103 1.604; H 3.224 1.335 1.427; C -1.762 2.195 -1.134; N -1.013 1.572 -0.076; C -1.159 2.250 1.194; H -1.601 1.677 -2.080; H -1.456 3.240 -1.269; H -2.838 2.191 -0.917; H -2.213 2.311 1.488; H -0.643 1.706 1.992; H -0.752 3.268 1.157"}}, {"species": "Ti(NMe2)3", "name": "tris(dimethylamido)titanium", "formula": "C6H18N3Ti", "spin": "doublet", "⟨S²⟩_in_ωB97M-V": 0.754, "starts_relaxed": {"by the learned potential": 32, "by DFT, until clearly higher": 1}, "in_PBE0-D3(BJ)": {"bonds_to_the_centre": [{"ligand": "NMe2", "count": 3, "distances_Å": {"Ti–N": 1.912}, "bond_order": 0.94, "relaxed_force_constant_N_per_m": 294, "ligand's_intrinsic_charge_e": -0.37}], "angles_degrees": {"N–Ti–N": [120]}, "centre's_charge_e": {"intrinsic": 1.12, "Bader": 1.73}, "centre's_intrinsic_spin_population": 1.11, "dipole_moment_D": 0.0, "highest_filled_level_eV": -4.65, "orbital_gap_eV": 4.0, "zero_point_energy_kJ_per_mol": 640.9, "entropy_at_298_K_J_per_mol_K": 517, "strongest_harmonic_infrared_bands_[cm⁻¹,km/mol]": [[599, 210], [991, 456], [1292, 172], [2966, 762], [3002, 274]], "atoms_Å": "Ti 0.000 0.000 0.000; C 2.470 1.646 0.042; N 1.031 1.610 0.056; C 0.455 2.928 0.118; H 2.889 0.636 0.031; H 2.859 2.181 -0.837; H 2.869 2.151 0.934; H 0.750 3.463 1.033; H -0.637 2.882 0.096; H 0.770 3.545 -0.736; C -2.789 -0.985 0.243; N -1.807 -0.005 0.630; C -2.342 0.972 1.542; H -2.372 -1.697 -0.473; H -3.659 -0.514 -0.237; H -3.162 -1.555 1.107; H -2.731 0.500 2.455; H -1.574 1.685 1.849; H -3.170 1.542 1.092; C 1.922 -1.640 -1.560; N 0.781 -1.607 -0.683; C 0.298 -2.927 -0.370; H 1.687 -2.147 -2.507; H 2.773 -2.170 -1.108; H 2.254 -0.629 -1.811; H -0.545 -2.882 0.324; H -0.036 -3.466 -1.269; H 1.077 -3.539 0.106"}}, {"species": "SiCl3", "name": "trichlorosilyl radical", "formula": "Cl3Si", "smiles": "Cl[Si](Cl)Cl", "spin": "doublet", "⟨S²⟩_in_ωB97M-V": 0.752}], "notes_on_the_results": {"doubts": ["ωB97M-V's reaction energy is 26 kJ/mol below CCSD(T)'s 315 (both electronic), so the main value is unsure."]}, "run_times": ["search over shapes, conformers and spins, with the learned potential OrbMol-v2, 3 runs (4 to 32 atoms): 11 to 605 s each on 4 vCPUs (AMD EPYC).", "PBE0-D3(BJ) relaxations and vibrations, in the DFT code, 2 runs (28 to 32 atoms): 239 to 771 s each on 16 vCPUs (AMD EPYC).", "single points in four functionals, with PBE0's charges and bond orders, in the DFT code, 2 runs (28 to 32 atoms): 211 to 223 s each on 16 vCPUs (AMD EPYC).", "PBE0-D3(BJ) relaxations and vibrations, in the DFT code (4 atoms): 72 s on 4 vCPUs (AMD EPYC).", "single points in four functionals, with PBE0's charges and bond orders, in the DFT code (4 atoms): 17 s on 4 vCPUs (AMD EPYC).", "CCSD(T) in a triple-zeta basis, and MP2 in a quadruple-zeta one, in the DFT code, 2 runs (28 to 32 atoms): 84 to 116 s each on one H200.", "CCSD(T) in a triple-zeta basis, and MP2 in a quadruple-zeta one, in the DFT code (4 atoms): 16 s on 8 vCPUs (AMD EPYC).", "PBE0-D3(BJ) single points of the two unrelaxed fragments, in the DFT code (28 atoms): 28 s on 8 vCPUs (AMD EPYC)."]}